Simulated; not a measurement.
{"formula": "Zn3As2", "space_group": "P4_2/nmc", "property": "relaxed structure and ground state", "method": {"name": "OFR2", "program": "VASP 6.6.1", "in_general": "The crystal is relaxed with density functional theory in VASP, a plane-wave PAW code, using OFR2, a meta-GGA functional that takes the density's Laplacian in place of the orbitals' kinetic energy, with spin. DFT starts from a learned potential's guess (PET-MAD or PET-OMat) where that lies near the starting structure, and from the starting structure too where the guess goes far. A few collinear magnetic orders are tried wherever a moment survives, and the relaxation keeps the starting symmetry unless such an order lowers it. All this is at 0 K, for perfectly ordered crystals, without zero-point energy, spin–orbit coupling, a Hubbard U or long-range dispersion forces. VASP gives the energies, forces and stresses, and our own optimiser moves the atoms and the cell, with the stress corrected for the finite cutoff. In our tests 14 of 17 magnets with up to four atoms gave a result, for 4 to 38 core-hours each, and most larger ones hadn't after three hours on 16 CPUs. Its stress missed its energy's slope by enough to move the volumes of elemental H, Mn and Fe by 4 to 5%, and its forces on Zr were noisy by up to 0.08 eV/Å. Two elements that it doesn't take here converged in it to energies that seem too low by over 0.1 eV per atom, and a compound could do the same.", "caveats": ["In our tests this functional took one or more elements, which it isn't run on, to energies that seem too low by over 0.1 eV per atom. A compound could do the same."]}, "values": {"volume_Å3_per_atom": 19.9, "density_g_per_cm3": 5.77, "formation_energy_eV_per_atom": -0.168, "band_gap_eV": 0.0, "magnetic_order": "none"}, "structure": {"origin_choice": 2, "cell": {"a": 8.268, "c": 11.646}, "sites": [["Zn", "8g", 0.25, 0.0295, 0.1361], ["Zn", "8g", 0.25, 0.5025, 0.3944], ["Zn", "8g", 0.25, 0.5282, 0.8612], ["As", "4c", 0.75, 0.25, 0.0016], ["As", "4d", 0.25, 0.25, 0.4964], ["As", "8f", 0.0014, 0.9986, 0.25]], "relaxed_in": "OFR2", "starting_structure": "a calculated one from the Materials Project", "before_relaxation": {"space_group": "P4_2/nmc", "origin_choice": 2, "cell": {"a": 8.327, "c": 11.736}, "sites": [["Zn", "8g", 0.25, 0.0304, 0.1362], ["Zn", "8g", 0.25, 0.5032, 0.3962], ["Zn", "8g", 0.25, 0.528, 0.8601], ["As", "4c", 0.75, 0.25, 0.0033], ["As", "4d", 0.25, 0.25, 0.4963], ["As", "8f", 0.0023, 0.9977, 0.25]]}}, "notes_on_the_results": {"notes": ["Relaxed Zn₃As₂: space group P4_2/nmc, 40 atoms in the primitive cell, 19.90 Å³ per atom, 5.77 g/cm³", "Neighbours: Zn1 has 4 As (1 at 2.44, 2 at 2.46 and 1 at 2.81 Å) and 3 Zn (1 at 3.02 and 2 at 3.11 Å) [ZnAs₄ tetrahedron, uneven bonds, angles 103 to 116°]. Zn2 has 4 As (2 at 2.40 and 2 at 2.66 Å) and 5 Zn (1 at 3.02, 2 at 3.11 and 2 at 3.13 Å) [ZnAs₄ tetrahedron, uneven bonds, angles 101 to 119°]. Zn3 has 4 As (1 at 2.43, 2 at 2.46 and 1 at 2.79 Å) and 2 Zn at 3.13 Å [ZnAs₄ tetrahedron, uneven bonds, angles 102 to 115°]. As1 has 6 Zn (2 at 2.40, 2 at 2.43 and 2 at 2.81 Å). As2 has 6 Zn (2 at 2.40, 2 at 2.44 and 2 at 2.79 Å). As3 has 6 Zn (4 at 2.46 and 2 at 2.66 Å).", "Formation energy: −0.168 eV per atom, from hcp Zn (space group P6_3/mmc) and grey As (space group R-3m).", "Magnetism: no moments. No lower state came from starting with parallel spins.", "Band gap (OFR2): none, or under 0.05 eV, as the valence and conduction bands touch or nearly do. The density of states at the Fermi level, averaged over about 0.1 eV, is under 0.02 per eV per atom."]}, "run_times": {"this_calculation": ["The learned potential PET-MAD, first guess at the structure, which DFT may not use (40 atoms): 9 s on 4 vCPUs (AMD EPYC).", "VASP, OFR2 single point, 4 runs (40 atoms): from 12 min (8 k-points, spin-polarised, light settings) to 27 min (36 k-points, spin-polarised, light settings) on 16 vCPUs, summing to 72 min.", "The learned potential PET-OMat, finite-difference Hessian to precondition DFT's relaxation (40 atoms): 12 s on 4 vCPUs (AMD EPYC).", "VASP, OFR2 relaxation (40 atoms, 36 k-points, 8 steps): 50 min on 32 vCPUs (AMD EPYC).", "VASP, OFR2 single point with band energies (40 atoms, 64 k-points, bands at 130 k-points): 97 min on 32 vCPUs (AMD EPYC).", "Together these used 98 vCPU-hours."]}}